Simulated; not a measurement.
{"formula": "Ba3CeFe2O8", "space_group": "P-3m1", "property": "band gap", "method": {"name": "HSE06, without phonons or spin–orbit coupling", "program": "dft", "known_error": "In our tests on 44 magnetic insulators of 3d metals, HSE06 missed the measured gap, mostly an edge of absorption, by 0.7 eV on average, and was usually too wide."}, "notes": ["Whether the gap is direct is judged in the zone of the magnetic cell, which is twice as large as the crystal's primitive cell and folds its bands.", "Excitations within a partly filled d shell can absorb light far below this gap.", "The remaining notes are on the crystal's structure and ground state.", "r²SCAN+U can choose the wrong magnetic order, or give one to a crystal that really has none."], "values": {"band_gap_eV": 3.48, "gap_type": "indirect, but nearly direct", "least_direct_gap_eV": 3.49, "sizes_of_the_largest_moments_within_atomic_spheres_μB": {"Fe": 3.67, "O": 0.25}}, "structure": {"cell": {"a": 6.012, "c": 7.585}, "sites": [["Ba", "1a", 0, 0, 0], ["Ba", "2d", "1/3", "2/3", 0.34], ["Ce", "1b", 0, 0, 0.5], ["Fe", "2d", "1/3", "2/3", 0.7904], ["O", "2d", "1/3", "2/3", 0.0266], ["O", "6i", 0.1687, 0.8313, 0.6814]], "relaxed_in": "r²SCAN+U (U = 1 eV on Ce and 2.5 eV on Fe)", "starting_structure": "a calculated one from the Alexandria database"}, "ground_state": {"method": "r²SCAN+U", "program": "dft", "energy_above_hull_meV_per_atom": 67, "band_gap_eV": 2.05, "magnetic_order": "antiferromagnetic"}, "run_times": {"this_property": ["HSE06 single point with band energies (28 atoms, 18 k-points, bands at 8 k-points, spin-polarised): 9.5 min on 16 vCPUs (AMD EPYC)."]}}